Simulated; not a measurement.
{"formula": "Sc8Zr2In", "space_group": "C2/m", "property": "relaxed structure and formation energy", "method": {"name": "r²SCAN", "program": "dft", "known_error": "On alloys and other crystals with few anions or none in our tests, it missed measured formation enthalpies by 0.05 eV per atom and volumes by 1.5% on average. Its competing phases and elements may have used any of our builds. Put on one zero, their energies agreed within 0.13 meV per atom in nine of ten, but about one magnetic run in fifty ended in another state."}, "notes": ["A learned potential took the relaxation's first steps, and DFT finished it. No distortion of lower symmetry was looked for, except any that an order of spins or orbitals brings, so the crystal may be unstable against one.", "The hull is built from a list of measured and predicted phases of these elements, in the same method. Most of those were relaxed by a learned potential and then loosely by DFT, which in a few left the potential's cell as it was.", "In our tests the cohesive energies of 22 transition metals missed by 0.4 eV per atom on average, and a compound carries its elements' errors in proportion.", "The states at the Fermi level are averaged over about 0.1 eV.", "A label such as Sc1 counts that element's sites, in the structure's order.", "The formation energy is relative to hcp Sc (ferromagnetic in r²SCAN, unlike the real metal; the moments lower that metal by about 40 meV per Sc atom), ω-Zr (lower in r²SCAN than its usual form) and tetragonal In.", "Our list of phases has no other structure of this formula, so none was compared."], "caution": "Some of these results are doubtful; see the notes after them.", "structure": {"cell": {"a": 16.596, "b": 4.541, "c": 7.266, "beta": 105.2}, "sites": [["Sc", "4i", 0.0946, 0, 0.4412], ["Sc", "4i", 0.1811, 0, 0.9039], ["Sc", "4i", 0.36, 0, 0.8197], ["Sc", "4i", 0.4565, 0, 0.276], ["Zr", "4i", 0.2805, 0, 0.3804], ["In", "2a", 0, 0, 0]], "relaxed_in": "r²SCAN", "before_relaxation": {"source": "a calculated one from the Alexandria database", "space_group": "C2/m", "cell": {"a": 16.51, "b": 4.533, "c": 7.216, "beta": 105.18}, "sites": [["Sc", "4i", 0.0949, 0, 0.4459], ["Sc", "4i", 0.1828, 0, 0.9073], ["Sc", "4i", 0.3601, 0, 0.8162], ["Sc", "4i", 0.4547, 0, 0.2776], ["Zr", "4i", 0.2791, 0, 0.3743], ["In", "2a", 0, 0, 0]]}}, "values": {"formation_energy_eV_per_atom": -0.083, "energy_above_hull_meV_per_atom": 59, "cohesive_energy_eV_per_atom": 4.27, "band_gap_eV": 0.0, "states_at_fermi_level_per_eV_per_atom": 1.18, "unenhanced_sommerfeld_coefficient_mJ_per_K2_per_mol_of_atoms": 2.77, "density_g_per_cm3": 4.13, "volume_Å3_per_atom": 24.02, "magnetic_order": "ferromagnetic", "kind_of_order_is_decided_in_this_method": false, "net_moment_μB_per_formula_unit": 2.16, "dimensions_of_bonding": 3, "is_polar": false, "nearest_neighbours_Å": {"Sc–Zr": 3.12, "Sc–Sc": 3.17, "Sc–In": 3.18}, "neighbours": {"Sc1": "3 Zr (2 at 3.12 and 1 at 3.23 Å), 8 Sc at 3.17 to 3.46 Å and 1 In at 3.18 Å [cuboctahedron]", "Sc2": "8 Sc at 3.18 to 3.29 Å, 3 Zr (2 at 3.24 and 1 at 3.42 Å) and 1 In at 3.26 Å [cuboctahedron]", "Sc3": "3 Zr (1 at 3.12 and 2 at 3.31 Å), 7 Sc at 3.17 to 3.30 Å and 2 In at 3.27 Å [cuboctahedron]", "Sc4": "9 Sc at 3.20 to 3.32 Å, 1 Zr at 3.20 Å and 2 In at 3.23 Å [cuboctahedron]", "Zr": "10 Sc at 3.12 to 3.42 Å and 2 Zr at 3.18 Å [cuboctahedron]", "In": "12 Sc at 3.18 to 3.27 Å [cuboctahedron]"}, "lowest_mixture_of_other_formulas": [{"formula": "Sc", "share_of_atoms": 0.432}, {"formula": "Sc3In", "space_group": "P6_3/mmc", "share_of_atoms": 0.364, "formation_energy_eV_per_atom": -0.382, "structure_is_from": "the Materials Project"}, {"formula": "ScZr8", "space_group": "P6/mmm", "share_of_atoms": 0.204, "formation_energy_eV_per_atom": -0.02, "structure_is_by_analogy": true}], "energy_above_that_mixture_meV_per_atom": 59}, "notes_on_the_results": {"notes": ["The magnetic order is undecided, since the lowest states are too close to rank with confidence. DFT often gives a metal weak moments that the real one lacks, so this one's may not be real."]}, "run_times": {"relaxation_and_ground_state": ["The learned potential PET-MAD, first guess at the structure, which DFT may not use (11 atoms): 21 s on 4 vCPUs (Intel Xeon).", "r²SCAN single point, 2 runs (11 atoms): 18 s (200 k-points, light settings) and 28 s (48 k-points, spin-polarised) on 4 vCPUs (AMD EPYC).", "r²SCAN single point, 9 runs (11 atoms): from 14 s (405 k-points) to 83 s (200 k-points, spin-polarised, light settings) on 16 vCPUs, summing to 6.0 min.", "r²SCAN relaxation, 2 runs (11 atoms, 160 k-points): 15 s (5 steps) and 54 s (spin-polarised, 6 steps) on 16 vCPUs (AMD EPYC).", "r²SCAN single point with band energies (11 atoms, 405 k-points, bands at 254 k-points, spin-polarised): 58 s on 16 vCPUs (AMD EPYC).", "Together these used 2.2 vCPU-hours."]}}